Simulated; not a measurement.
{"formula": "CrS2", "space_group": "P-3m1", "property": "magnetic ground state among collinear orders", "method": {"name": "r²SCAN+rVV10", "program": "dft", "known_error": "On metals of V to Ni other than oxides and halides in our tests, it told rightly whether a magnet has a net moment or is an antiferromagnet in 82 of 96, made strong magnets' net moments 14% too large on average, and gave moments to 13 of 22 that have no magnetic order. Its competing phases and elements may have used one too. Put on one zero, their energies agreed within 0.13 meV per atom in nine of ten, but about one magnetic run in fifty ended in another state."}, "notes": ["The moments are spins alone, and a site's is that within a sphere whose radius is about 0.4 of its atom's shortest bond.", "The polarisation is averaged over about 0.1 eV.", "Moments that are too large can reverse the polarisation's sign, as they do in iron.", "In our tests, without rVV10, r²SCAN made most magnetic metals' net moments too large, a few by over half. A weak moment can be several times too large, and even a large one may not be real.", "Without a U, r²SCAN+rVV10 can turn an insulating sulfide or selenide with moments into a metal, as r²SCAN did GaV₄S₈ in our tests, though most such metals had no gap in HSE06 either."], "caution": "Some of these results are doubtful; see the notes after them.", "structure": {"cell": {"a": 3.35, "c": 5.318}, "sites": [["Cr", "1a", 0, 0, 0], ["S", "2d", "1/3", "2/3", 0.2515]], "relaxed_in": "r²SCAN+rVV10", "starting_structure": "a calculated one from the Materials Project"}, "values": {"magnetic_order": "ferromagnetic", "kind_of_order_is_decided_in_this_method": true, "net_moment_μB_per_formula_unit": 2.12, "magnetisation_T": 0.48, "site_moments_μB": {"Cr": 2.43, "S": -0.23}, "spin_polarisation_at_fermi_level_percent": 70, "list_of_orders": [{"order": "parallel spins", "energy_meV_per_magnetic_atom": 0}, {"order": "spins opposed in none of the Cr–Cr pairs at 3.35 Å, half at 5.31 Å and none at 5.81 Å", "energy_meV_per_magnetic_atom": 17.6}, {"order": "spins opposed in none of the Cr–Cr pairs at 3.35 Å, all at 5.31 Å and none at 5.81 Å", "energy_meV_per_magnetic_atom": 47}, {"order": "spins opposed in 2/3 of the Cr–Cr pairs at 3.35 Å, none at 5.31 Å and 2/3 at 5.81 Å", "energy_meV_per_magnetic_atom": 97}]}, "ground_state": {"method": "r²SCAN+rVV10", "program": "dft", "energy_above_hull_meV_per_atom": 120}, "notes_on_the_results": {"notes": ["By their coarse meshes of k-points, the list's energies can be several meV off.", "This is the lowest state found from nine collinear starts. The list's distances and energies, per Cr, are from rougher runs with fewer k-points, on the structure relaxed from parallel spins. With the two compared states relaxed and with the full k-points, the best other state of short period lies 45 meV per Cr higher. An order that turns over less often, as with two layers up and two down, lies closer to parallel spins, at +16.9 meV per Cr with the full k-points, but isn't counted as the best other state. The list leaves out further states, from +105 up."]}}